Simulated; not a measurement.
{"formula": "CaMg2Ga6", "space_group": "P6/mmm", "property": "orbital make-up of the electronic states", "method": {"name": "r²SCAN, with Löwdin's projections of the states", "program": "our DFT code", "known_error": "In our tests on 61 crystals, our DFT code and VASP agreed within 0.05 eV on a centre and 1 point on a share nine times in ten, but another choice of orbitals often changes a share by 10 to 60% of itself, and typically moves a centre by 0.1 eV, or by 0.3 for an early metal's d and 0.7 for a metal's p."}, "notes": ["Our DFT code projects the states on free atoms' orbitals, made orthogonal by Löwdin's method, and our own script averages over energy, so counts and shares are approximate.", "A shell's centre is the mean energy of the middle 80% of its filled states, over all its element's atoms, and its marks are the means around their 10% and 90% points. Its count includes its share of the bonds, so a formally empty shell has one too.", "Energies are from the Fermi level, and states are counted down to −17 eV. A shell may have gaps between its marks, so its centre is a mean and needn't be a level. Weight in a distant band can pull a mark far out, and the centre too.", "Densities of states are of both spins, and are converged to about 5%, except beside narrow peaks and in dips. Those at the Fermi level are averaged over about 0.1 eV, so beside a steep edge they take in its tail.", "The rest of the states lies in shells that aren't named, such as most elements' outer s, or in no orbital, as between the atoms. Most metals' empty p shells aren't projected on, so their neighbours' counts and shares take in part of that weight.", "The empty d shell of Ca is projected on for the shares, and not for the counts.", "The d shell of Ca is wide enough to take in part of the neighbours' states, so its weight at the Fermi level can be too high."], "caution": "The crystal's structure or ground state is in some doubt; see the notes after the results.", "values": {"filled_shells": {"Ga 4s": {"electrons_per_atom": 1.2, "centre_eV": -6.96, "lower_mark_eV": -9.8, "upper_mark_eV": -2.3}, "Ga 4p": {"electrons_per_atom": 2.6, "centre_eV": -3.4, "lower_mark_eV": -7.9, "upper_mark_eV": -0.8}}, "states_at_the_fermi_level_per_eV_per_atom": 0.34, "mean_states_per_eV_per_atom_in_ranges_from_the_fermi_level": {"−1.5 to 0 eV": 0.32, "−0.3 to 0 eV": 0.34, "0 to 0.3 eV": 0.31, "0 to 1.5 eV": 0.39}, "shares_at_the_fermi_level_percent": {"Ga 4p": 64, "Ca 3d": 13, "Ga 4s": 12, "the rest": 12}, "states_at_the_fermi_level_per_eV_per_atom_of_its_element": {"Ca 3d": 0.41, "Ga 4s": 0.06, "Ga 4p": 0.33}}, "structure": {"cell": {"a": 7.498, "c": 3.638}, "sites": [["Ca", "1a", 0, 0, 0], ["Mg", "2c", "1/3", "2/3", 0], ["Ga", "6k", 0.3373, 0, 0.5]], "relaxed_in": "r²SCAN", "starting_structure": "a calculated one from the Alexandria database"}, "ground_state": {"method": "r²SCAN", "program": "our DFT code", "energy_above_hull_meV_per_atom": 86, "magnetic_order": "none"}, "notes_on_the_results": {"notes": ["Within 1.5 eV of the Fermi level the density of states, per eV and atom and averaged over about 0.1 eV, is highest (0.48) at +1.20 eV. Within 1.5 eV of the Fermi level it is lowest (0.28) at −0.55 eV.", "The remaining notes are on the crystal's structure and ground state.", "Started from a learned potential's guess instead, DFT relaxes the crystal into another form, with space group P6/mmm and 20.50 Å³ per atom, which is 5 meV per atom lower."]}, "run_times": {"this_property": ["Our DFT code, r²SCAN single point with density of states, 2 runs (9 atoms, 360 k-points, 1,800-point k-mesh for the density of states): 8 to 9 s each on 16 vCPUs (AMD EPYC).", "Of these, the runs added for the analysis of the shells (methods run: r²SCAN) used 2.4 vCPU-minutes.", "Of these, the runs added for the analysis of the Fermi level (methods run: r²SCAN) used 2.1 vCPU-minutes.", "A calculation may also rest on runs that weren't added for it."]}}